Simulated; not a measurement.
{"formula": "C7H3NO6U", "space_group": "P2_1/c", "property": "Bader charges", "method": {"name": "r²SCAN+rVV10, with Bader's analysis of the density", "program": "our DFT code", "known_error": "In our tests on over 100 crystals, our DFT code's and VASP's mean charges of an element differed by 0.01 e in the median, and by about 0.3 e at most, in perchlorates, where our DFT code's match a calculation with all the electrons."}, "notes": ["Sites are numbered by element in the order of the structure's list, and are given only where an element's atoms differ by 0.05 e or more.", "A Bader charge is not an oxidation state: in a salt it's usually smaller, and in an alloy it also counts how the atoms share the space.", "Our own script averages the atoms' charges, and gives any maximum of the density on a bond between two like atoms of a non-metal or metalloid to those atoms.", "The values leave out spin–orbit coupling.", "The remaining notes are on the crystal's structure and ground state.", "Where empty 5f levels set the gap, that in r²SCAN+rVV10 can be far narrower than a hybrid functional's, and we haven't tested it against measurement.", "With spin–orbit coupling a gap in r²SCAN+rVV10 is usually too narrow, so it needn't be nearer the real one than the gap without."], "caution": "The crystal's structure or ground state is in some doubt; see the notes after the results.", "structure": {"cell": {"a": 6.387, "b": 15.485, "c": 10.752, "beta": 119.49}, "sites": [["U", "4e", 0.0907, 0.1641, 0.039], ["C", "4e", 0.0264, 0.537, 0.865], ["C", "4e", 0.0542, 0.6211, 0.9144], ["C", "4e", 0.2021, 0.0076, 0.7296], ["C", "4e", 0.3495, 0.1503, 0.7334], ["C", "4e", 0.3584, 0.5264, 0.6316], ["C", "4e", 0.3963, 0.0642, 0.7792], ["C", "4e", 0.4767, 0.7242, 0.7028], ["O", "4e", 0.0382, 0.125, 0.1761], ["O", "4e", 0.1484, 0.2066, 0.9058], ["O", "4e", 0.1789, 0.5639, 0.6264], ["O", "4e", 0.3033, 0.7184, 0.5776], ["O", "4e", 0.3474, 0.0456, 0.0741], ["O", "4e", 0.4735, 0.2082, 0.2234], ["N", "4e", 0.1299, 0.1765, 0.6336], ["H", "4e", 0.1801, 0.4944, 0.9023], ["H", "4e", 0.2268, 0.6461, 0.9943], ["H", "4e", 0.2332, 0.5588, 0.2656]], "relaxed_in": "r²SCAN+rVV10", "starting_structure": "a measured one from the Crystallography Open Database"}, "values": {"mean_charges_e": {"U": 3.1, "C": 0.66, "O": -1.13, "N": -1.32, "H": 0.12}, "charges_of_unlike_sites_e": {"C1": 0.01, "C2": 0.54, "C3": 0.0, "C4": 0.56, "C5": 1.74, "C6": 0.0, "C7": 1.77, "O1": -0.9, "O2": -0.91, "O3": -1.25, "O4": -1.25, "O5": -1.24, "O6": -1.23, "H1": 0.09, "H2": 0.12, "H3": 0.15}, "mean_basin_volumes_Å3": {"U": 14.7, "C": 8.6, "O": 16.7, "N": 13.5, "H": 6.2}}, "ground_state": {"method": "r²SCAN+rVV10", "program": "our DFT code", "energy_above_hull_meV_per_atom": 199, "magnetic_order": "none"}, "notes_on_the_results": {"notes": ["The basins leave out 10% of the cell, where the density is under 0.001 electrons per bohr³.", "The remaining notes are on the crystal's structure and ground state.", "The ground state's band edges weren't searched for again with spin–orbit coupling, so its gap with that may be too wide."]}, "run_times": {"this_property": ["Our DFT code, r²SCAN+rVV10 single point with Bader charges (72 atoms, 48 k-points): 99 s on 16 vCPUs (Intel Xeon)."]}}